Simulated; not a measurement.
{"series": "Guests put into the same voids of amorphous Ta₃₉Al₁₄N₄₇, in which only the guest changes", "guest": "Ru", "host": "amorphous Ta₃₉Al₁₄N₄₇", "what": "One extra Ru atom, put in turn into each cell's roomiest void and the roomiest that lies 4.5 Å or more from that, and the lowest way that was found out of the place in which it comes to rest. That can be the site of a host atom, which it has pushed away. These are single hops, often uphill or with neighbours moving too, and not a path across the film.", "method": "Plane-wave PAW DFT in our DFT code, in neutral cells at the host's own lattice, with a Gaussian smearing of 0.1 eV and no vibrational terms. r²SCAN relaxed the atoms to about 0.025 eV/Å, and ran climbing-image elastic bands to 0.06, at the one k-point (¼, ¼, ¼) and without the program's default test that a top has only one unstable direction. Its energies are single points with a search for lower electronic states, on a shifted 2×2×2 mesh, with a smooth cutoff centred on 510 eV, and are extrapolated to no smearing. PBEsol and RPBE have the same structures, scaled to the host's volume in that functional, with no relaxation or search of their own, so a very low barrier can come out negative. They start from r²SCAN's state, or for a foreign guest from V to Ni afresh, with a moment on it.", "search": "The learned potential PET-MAD-S 1.6 let the guest fall, up to six times, to any lower state that it found within 2 Å or behind a barrier under 0.3 eV. It then pulled it in up to 16 directions until it rested in a well 2 Å or more away, and relaxed up to six of those paths. r²SCAN ran up to four of the lowest. From r²SCAN's start, another learned potential then made bands to up to 32 points around the guest, and r²SCAN ran up to three of the lowest. Where r²SCAN met a lower start, both searches proposed again from there, for up to six rounds in all. r²SCAN's lowest band from the last start that moves the guest 1.8 Å or more is given, with any that ends in a well preferred. In 1 of the voids a like guest's result pointed to a much lower path or site, so its path, or its whole structure with this guest in its place, was tried too, with more rounds from any lower start. ", "definitions": "The solution energy is the cell's with the guest, less the host's and that of an atom of the guest's element. Where the host relaxed to a lower state once the guest was taken out, that state is the reference (host_settled_by_eV). The barrier is the path's top over its start, and the top over the element is the sum of those two. Any settling of the glass along the path counts in its top and end. An element's reference is its crystal, relaxed in each functional: hexagonal close-packed Ru. A rate is (kT/h) exp(−barrier/kT), with that prefactor assumed, for a guest that is already at the start. It ignores the hop back, and so is no rate of diffusion. Neighbours lie within 0.45 Å of the sum of the two covalent radii. Charges and volumes are Bader's, and are null where the program warned of unstable basins at or beside the guest, and for Be, whose charges proved erratic. Moments are Hirshfeld's, and in a host that is otherwise no magnet a small one on the cell alone may be an artefact. atoms_near lists those within 3.6 Å of the guest, by their x, y and z from it in Å. band is at the one k-point, and gives each image's distance of the guest from its start in Å, and its energy in eV. Of the other bands, an unfinished one was usually stopped as too high, so its top is no saddle, and one to no well ends under 0.05 eV below its top. band's_warnings are the program's own codes. estimated_change_at_a_relaxed_volume_eV comes from the pressures and the bulk modulus, and isn't included in any value.", "lab_check": "This missed its check. It rests on three loose measurements of Cu's activation energy, with a mark of 25% on average. The last probably includes the energy of solution, and our mean top over the element is 58% under it. We found no value that we could use for amorphous Ta–N, Ta–Si–N, Ti–Si–N, W–N or a carbide. In 32 scored cases in metallic glasses the same barrier was on average 53% off, and too low in all. So these single hops' barriers and rates shouldn't be taken for those of long-range diffusion. No solution energy was checked.", "known_errors": "Sites differ, so in nitrides and carbides a case's mean solution energy has a standard error of about 0.24 eV (34% of its typical size), and its mean barrier one of 0.23 eV (18%). In other hosts those are 0.16 eV (26%) and 0.18 eV (16%). A missed path leaves a barrier too high, and a missed site leaves a solution energy too high and usually its barrier too low. A settling of the glass that no run exposed counts as binding, and leaves a solution energy too low. The later rounds of the search lowered the first round's top by over 0.1 eV in 161 of 791 voids. In 5% of hops the motion across the top is chiefly the host's, so the barrier of the guest's own step may differ. In 15 cases, a search twice as hard from another seed moved 90 solution energies by a mean of 0.24 eV (31% of their mean size): 22 down and 14 up by over 0.1 eV, and at worst by 2.0. It moved 88 barriers by a mean of 0.29 eV (22% of their mean size): 22 down and 24 up by over 0.1 eV, and at worst by 2.5. It moved those 15 cases' mean barriers by a mean of 0.16 eV (12% of their mean size). Going from the one k-point to the mesh moved 1309 barriers of voids and vacancies by a mean of 0.05 eV (5% of their mean size), and a 3×3×3 mesh then moved 16 voids' barriers by a mean of 0.02 eV (1% of their mean size). VASP's r²SCAN, on the same structures, differed from 23 barriers by a mean of 0.005 eV (0.5% of their mean size). The test of a top's order left 13 voids' barriers unchanged, 12 of them in metallic glasses. Three more, in trial cells of nitrides, gave no comparison, as the repeat found a lower start. No larger cell was tried.", "the_host": {"cells": "3 periodic cells with no surface, chosen from four or five for a low energy and no strong Bragg peak, though so small a cell can be partly ordered or demixed. Learned potentials quenched them from the melt (NEP89, under 1 GPa, at about 500 and 600 K/ps; PET-MAD-S 1.6 at about 200 K/ps), with springs to keep hot anions from pairing. The learned PET-MAD-S 1.6 annealed each briefly and kept whichever of 430 or more local disturbances, swaps of unlike atoms among them, lowered it, and r²SCAN relaxed it to about zero stress. Such a glass can still settle further, and a deposited film can be more porous, less pure or crystalline.", "atoms_in_a_cell": {"Al": 16, "N": 52, "Ta": 44}, "in_r²SCAN_without_spin": {"density_g_cm3": 11.05, "one_cell's_rough_bulk_modulus_GPa": 220, "states_at_the_Fermi_level_per_eV_and_atom": 0.23}}, "over_the_voids": {"solution_energy_eV": {"count": 6, "mean": {"r²SCAN": 1.47, "PBEsol": 1.25, "RPBE": 1.47}, "r²SCAN's_range": [0.0, 2.64], "methods'_agreement_beyond_0.05_eV": {"on_each_member's_sign": {"agree": 5, "disagree": 1}, "on_each_pair's_order": {"agree": 15, "disagree": 0}}}, "barrier_eV": {"count": 6, "mean": {"r²SCAN": 1.31, "PBEsol": 1.42, "RPBE": 1.22}, "r²SCAN's_range": [0.65, 2.31], "r²SCAN's_standard_error": 0.26, "methods'_agreement_beyond_0.05_eV": {"on_each_member's_sign": {"agree": 6, "disagree": 0}, "on_each_pair's_order": {"agree": 15, "disagree": 0}}}, "top_over_the_element_eV": {"count": 6, "mean": {"r²SCAN": 2.78, "PBEsol": 2.66, "RPBE": 2.68}, "r²SCAN's_range": [3.9], "r²SCAN's_standard_error": 0.39, "methods'_agreement_beyond_0.05_eV": {"on_each_member's_sign": {"agree": 6, "disagree": 0}, "on_each_pair's_order": {"agree": 14, "disagree": 0, "too_close_to_tell": 1}}}}, "voids": [{"cell": 1, "solution_energy_eV": {"r²SCAN": 1.97, "RPBE": 1.98}, "barrier_eV": {"r²SCAN": 1.28, "PBEsol": 1.39, "RPBE": 1.06}, "top_over_the_element_eV": {"r²SCAN": 3.26, "PBEsol": 3.08, "RPBE": 3.04}, "end_over_start_eV": {"r²SCAN": 0.53, "PBEsol": 0.57, "RPBE": 0.5}, "log10_of_the_hop's_rate_per_s": {"100 °C": {"r²SCAN": -4.5, "PBEsol": -5.9, "RPBE": -1.4, "spread": 4.5}, "400 °C": {"r²SCAN": 3.5, "PBEsol": 2.8, "RPBE": 5.2, "spread": 2.4}}, "in_r²SCAN": {"start's_distance_from_the_void_Å": 0.9, "at_the_start": {"neighbours": {"Al": {"count": 2, "shortest_Å": 2.42, "mean_Å": 2.68}, "N": {"count": 2, "shortest_Å": 2.24, "mean_Å": 2.26}, "Ta": {"count": 7, "shortest_Å": 2.58, "mean_Å": 2.94}}, "charge_e": -1.18, "volume_Å³": 20.3, "moment_μB": 0.0, "atoms_near": "N 1.31 -1.74 -0.50; N -0.45 0.07 -2.25; Al -1.66 1.20 -1.28; Ta -2.31 -0.03 1.14; Ta 0.23 2.35 1.26; Ta 0.59 -0.20 2.62; Ta -0.20 -2.79 0.46; Al 2.74 1.09 0.08; N 1.92 1.39 1.85; N 0.99 2.67 -0.96; Ta 0.17 -1.97 -2.31; Ta 1.14 1.10 -2.80; N -1.51 -2.66 -1.09; N 0.70 -2.24 2.29; N 2.80 0.52 -1.68; Al 2.85 -1.36 -1.49; Ta 2.59 -2.04 1.22; N -0.46 1.55 3.17"}, "host_atoms_displaced_over_1_Å_at_the_start": {"N": 1}, "rise_in_the_cell's_pressure_on_insertion_GPa": 0.99, "estimated_change_at_a_relaxed_volume_eV": {"solution_energy": -0.01, "barrier": -0.09}, "at_the_top": {"neighbours": {"Al": {"count": 2, "shortest_Å": 2.33, "mean_Å": 2.57}, "N": {"count": 2, "shortest_Å": 2.42, "mean_Å": 2.49}, "Ta": {"count": 5, "shortest_Å": 2.38, "mean_Å": 2.86}}, "charge_e": null, "moment_μB": 0.0, "atoms_near": "Al -1.59 -1.23 -1.17; Ta 0.20 1.84 1.51; N 1.01 1.87 -1.14; N -0.33 -0.75 -2.42; Ta -2.31 -0.58 1.20; Ta 0.68 -0.82 2.51; N 2.01 0.73 1.81; Al 2.78 0.41 0.03; N 1.47 -2.61 -0.62; Ta 1.17 0.41 -2.86; N 2.86 -0.19 -1.75; N -0.41 0.93 3.21; Ta -0.10 -3.38 0.37; N -2.10 2.35 -1.29; Al -0.42 2.70 -2.03"}, "moving_most_across_the_top": "the guest", "at_the_end": {"neighbours": {"Al": {"count": 3, "shortest_Å": 2.41, "mean_Å": 2.53}, "N": {"count": 2, "shortest_Å": 2.2, "mean_Å": 2.41}, "Ta": {"count": 5, "shortest_Å": 2.4, "mean_Å": 3.0}}, "charge_e": -1.4, "volume_Å³": 22.8, "moment_μB": 0.0}, "jump_Å": 2.21, "neighbours_left_behind": 7, "other_atoms_that_moved_over_1_Å": ["Al 1.9"], "band": [[0.0, 0.0], [0.1, 0.07], [0.2, 0.23], [0.3, 1.18], [0.3, 1.31], [0.3, 1.27], [0.7, 1.37], [0.9, 1.35], [1.6, 1.07], [2.0, 0.62], [2.2, 0.54]], "other_bands'_tops_eV": ["1.37", "1.37", "1.40", "1.99 (unfinished)"], "moved_with_spin": false, "rise_in_the_cell's_pressure_from_start_to_top_GPa": 1.46}}, {"cell": 1, "solution_energy_eV": {"r²SCAN": 2.64, "PBEsol": 2.33, "RPBE": 2.55}, "barrier_eV": {"r²SCAN": 1.0, "PBEsol": 1.1}, "top_over_the_element_eV": {"r²SCAN": 3.64, "PBEsol": 3.44, "RPBE": 3.42}, "end_over_start_eV": {"r²SCAN": 0.94, "PBEsol": 1.0, "RPBE": 0.79}, "log10_of_the_hop's_rate_per_s": {"100 °C": {"r²SCAN": -0.6, "PBEsol": -2.0, "RPBE": 1.1, "spread": 3.1}, "400 °C": {"r²SCAN": 5.6, "PBEsol": 4.9, "RPBE": 6.6, "spread": 1.7}}, "in_r²SCAN": {"start's_distance_from_the_void_Å": 0.5, "at_the_start": {"neighbours": {"Al": {"count": 3, "shortest_Å": 2.4, "mean_Å": 2.66}, "N": {"count": 3, "shortest_Å": 1.96, "mean_Å": 2.16}, "Ta": {"count": 4, "shortest_Å": 2.44, "mean_Å": 2.7}}, "charge_e": -0.37, "volume_Å³": 16.4, "moment_μB": 0.0}, "host_atoms_displaced_over_1_Å_at_the_start": {}, "rise_in_the_cell's_pressure_on_insertion_GPa": 1.71, "estimated_change_at_a_relaxed_volume_eV": {"solution_energy": -0.05, "barrier": -0.06}, "at_the_top": {"neighbours": {"Al": {"count": 4, "shortest_Å": 2.59, "mean_Å": 2.78}, "N": {"count": 2, "shortest_Å": 2.17, "mean_Å": 2.17}, "Ta": {"count": 3, "shortest_Å": 2.24, "mean_Å": 2.85}}, "charge_e": -0.51, "volume_Å³": 19.2, "moment_μB": 0.0, "atoms_near": "N -0.56 1.48 -1.49; N 1.08 -1.66 0.91; Ta 1.49 1.28 1.08; Al 1.21 1.02 -2.05; Al -1.89 1.79 -0.21; Al 0.01 -2.80 -0.03; N -1.41 -0.23 2.49; N -1.76 -2.27 0.26; Ta 0.49 -0.98 2.83; Al -1.25 0.36 -2.81; N 0.54 -0.48 -3.07; Al 2.85 -1.35 0.34; Al -2.80 -1.29 -0.97; Ta -0.96 1.79 2.55; N 0.38 3.02 1.30; N 2.18 0.13 2.61; N -3.26 0.59 -0.80"}, "moving_most_across_the_top": "the guest", "at_the_end": {"neighbours": {"Al": {"count": 5, "shortest_Å": 2.5, "mean_Å": 2.8}, "N": {"count": 2, "shortest_Å": 2.18, "mean_Å": 2.2}, "Ta": {"count": 4, "shortest_Å": 2.26, "mean_Å": 2.97}}, "charge_e": null, "moment_μB": 0.0}, "jump_Å": 1.96, "neighbours_left_behind": 5, "other_atoms_that_moved_over_1_Å": [], "band": [[0.0, 0.0], [0.3, 0.17], [0.5, 0.77], [0.9, 0.92], [1.2, 1.01], [1.6, 0.96], [2.0, 0.87]], "other_bands'_tops_eV": ["1.01", "1.01", "1.01", "1.01", "1.72 (unfinished)"], "moved_with_spin": false, "rise_in_the_cell's_pressure_from_start_to_top_GPa": 0.82}}, {"cell": 2, "solution_energy_eV": {"PBEsol": 0.77, "RPBE": 1.01}, "barrier_eV": {"PBEsol": 0.96, "RPBE": 0.69}, "top_over_the_element_eV": {"PBEsol": 1.73, "RPBE": 1.71}, "end_over_start_eV": {"PBEsol": 0.6, "RPBE": 0.11}, "log10_of_the_hop's_rate_per_s": {"100 °C": {"r²SCAN": 1.7, "PBEsol": 0.0, "RPBE": 3.6, "spread": 3.6}, "400 °C": {"r²SCAN": 7.0, "PBEsol": 6.0, "RPBE": 8.0, "spread": 2.0}}, "in_r²SCAN": {"start's_distance_from_the_void_Å": 0.7, "at_the_start": {"neighbours": {"Al": {"count": 1, "shortest_Å": 2.75, "mean_Å": 2.75}, "N": {"count": 3, "shortest_Å": 2.04, "mean_Å": 2.28}, "Ta": {"count": 5, "shortest_Å": 2.48, "mean_Å": 2.78}}, "charge_e": -0.24, "volume_Å³": 17.6, "moment_μB": 0.0, "atoms_near": "N -0.48 -1.96 -0.32; N 0.03 2.26 -0.30; Ta 1.48 -1.90 0.60; N -2.48 -0.47 -0.12; Ta 0.90 1.19 -2.12; Ta -1.64 -1.08 -1.91; Al -1.78 1.87 -0.96; N 1.99 -0.15 2.07; Ta 2.85 0.64 0.18; N -1.28 0.98 -2.57; N -2.29 1.93 0.85; Al -0.73 2.73 1.41; Ta -2.55 -0.06 1.88; Al 1.04 -1.64 -2.73; N -0.84 -0.71 3.18; Al 1.68 3.04 0.05"}, "host_atoms_displaced_over_1_Å_at_the_start": {}, "rise_in_the_cell's_pressure_on_insertion_GPa": 0.96, "estimated_change_at_a_relaxed_volume_eV": {"solution_energy": 0.0, "barrier": -0.04}, "at_the_top": {"neighbours": {"Al": {"count": 1, "shortest_Å": 2.66, "mean_Å": 2.66}, "N": {"count": 1, "shortest_Å": 2.16, "mean_Å": 2.16}, "Ta": {"count": 5, "shortest_Å": 2.3, "mean_Å": 2.76}}, "charge_e": -0.79, "volume_Å³": 19.8, "moment_μB": 0.0, "atoms_near": "N -1.29 -1.73 0.00; Ta 1.12 -1.66 1.12; Ta 0.37 1.61 -1.90; Al 0.38 -1.25 -2.32; Ta 2.38 1.08 0.58; N -0.56 2.69 -0.02; N 1.37 0.22 2.45; Ta -2.32 -0.76 -1.58; N -1.82 1.29 -2.21; N -3.14 -0.12 0.21; Al -2.29 2.17 -0.60; N 3.03 -1.05 0.80; Ta 2.96 -0.87 -1.43; N 0.95 -3.40 0.14; N 2.10 2.70 -1.02; Al 1.08 3.40 0.37"}, "moving_most_across_the_top": "the guest", "at_the_end": {"neighbours": {"Al": {"count": 1, "shortest_Å": 2.3, "mean_Å": 2.3}, "N": {"count": 1, "shortest_Å": 2.1, "mean_Å": 2.1}, "Ta": {"count": 10, "shortest_Å": 2.35, "mean_Å": 3.01}}, "charge_e": -1.35, "volume_Å³": 19.8, "moment_μB": 0.0}, "jump_Å": 2.27, "neighbours_left_behind": 4, "other_atoms_that_moved_over_1_Å": [], "band": [[0.0, 0.0], [0.4, 0.58], [0.8, 0.77], [1.1, 0.74], [1.5, 0.61], [1.7, 0.61], [1.8, 0.56], [2.1, 0.46], [2.3, 0.41]], "other_bands'_tops_eV": ["0.77", "1.73 (unfinished)", "2.48 (unfinished)"], "moved_with_spin": false, "rise_in_the_cell's_pressure_from_start_to_top_GPa": 1.03}}, {"cell": 2, "took_the_site_of_a_host_atom": "Ta", "solution_energy_eV": {"r²SCAN": 1.58, "PBEsol": 1.4, "RPBE": 1.39}, "barrier_eV": {"r²SCAN": 2.31, "PBEsol": 2.59, "RPBE": 2.29}, "top_over_the_element_eV": {"r²SCAN": 3.9, "PBEsol": 3.98, "RPBE": 3.67}, "end_over_start_eV": {"r²SCAN": 2.22, "PBEsol": 2.17, "RPBE": 2.07}, "log10_of_the_hop's_rate_per_s": {"100 °C": {"r²SCAN": -18.4, "PBEsol": -22.0, "RPBE": -18.0, "spread": 4.0}, "400 °C": {"r²SCAN": -4.2, "PBEsol": -6.2, "RPBE": -4.0, "spread": 2.2}}, "in_r²SCAN": {"start's_distance_from_the_void_Å": 3.7, "at_the_start": {"neighbours": {"Al": {"count": 1, "shortest_Å": 2.45, "mean_Å": 2.45}, "N": {"count": 3, "shortest_Å": 2.03, "mean_Å": 2.09}, "Ta": {"count": 6, "shortest_Å": 2.63, "mean_Å": 2.92}}, "charge_e": -0.33, "volume_Å³": 18.4, "moment_μB": 0.0, "atoms_near": "N -1.79 0.93 -0.22; N 1.34 -1.48 0.61; N 0.80 -0.29 -1.96; Al 0.84 1.47 1.76; Ta 0.02 -1.20 2.35; Ta 2.48 -0.98 -0.95; Ta -1.73 1.46 1.76; Ta -0.90 2.78 -0.66; Ta 1.26 1.67 -2.20; Ta -3.10 -0.61 0.25; N 1.14 3.05 -0.69; N -2.67 -0.98 -1.74; N 1.77 0.18 2.86; N -0.82 -3.23 -0.51; N 3.09 0.97 -1.14; N -0.75 2.10 -2.63"}, "host_atoms_displaced_over_1_Å_at_the_start": {"Ta": 1}, "rise_in_the_cell's_pressure_on_insertion_GPa": 1.2, "estimated_change_at_a_relaxed_volume_eV": {"solution_energy": -0.01, "barrier": -0.04}, "at_the_top": {"neighbours": {"N": {"count": 5, "shortest_Å": 1.93, "mean_Å": 2.24}, "Ta": {"count": 6, "shortest_Å": 2.7, "mean_Å": 3.05}}, "charge_e": 0.51, "volume_Å³": 16.2, "moment_μB": 0.0, "atoms_near": "N 0.91 1.60 -0.60; N -0.88 -1.63 0.85; N -2.14 0.68 -0.49; N 1.48 0.40 1.80; N 2.17 -0.69 -1.16; Ta 1.16 -1.74 1.71; Ta 2.70 0.79 0.27; Ta -2.52 -1.37 -0.22; Ta 1.27 0.68 -2.50; N -0.64 1.05 -2.97; Al 1.60 -2.55 -1.17; Al -2.27 0.52 -2.33; N -1.64 2.73 1.04; Ta -2.89 1.10 1.40; N -0.17 -3.15 -1.48; Ta 0.28 0.54 3.54"}, "moving_most_across_the_top": "the guest", "at_the_end": {"neighbours": {"Al": {"count": 1, "shortest_Å": 2.42, "mean_Å": 2.42}, "N": {"count": 4, "shortest_Å": 2.07, "mean_Å": 2.19}, "Ta": {"count": 5, "shortest_Å": 2.71, "mean_Å": 2.98}}, "charge_e": 0.17, "volume_Å³": 17.1, "moment_μB": 0.0}, "jump_Å": 3.12, "neighbours_left_behind": 8, "other_atoms_that_moved_over_1_Å": [], "band": [[0.0, 0.0], [0.5, 0.8], [1.1, 1.01], [1.4, 0.94], [1.4, 0.95], [1.5, 1.23], [2.1, 2.36], [2.5, 2.24], [3.0, 2.28], [3.1, 2.22]], "band's_warnings": ["neb_end_point"], "other_bands'_tops_eV": ["2.48", "2.48", "2.64 (unfinished)", "3.04 (unfinished)"], "moved_with_spin": false, "rise_in_the_cell's_pressure_from_start_to_top_GPa": 0.9}}, {"cell": 3, "solution_energy_eV": {"r²SCAN": 1.74, "PBEsol": 1.47, "RPBE": 1.8}, "barrier_eV": {"r²SCAN": 0.65, "PBEsol": 0.59, "RPBE": 0.61}, "top_over_the_element_eV": {"r²SCAN": 2.39, "PBEsol": 2.06, "RPBE": 2.42}, "end_over_start_eV": {"r²SCAN": 0.57, "PBEsol": 0.58, "RPBE": 0.61}, "log10_of_the_hop's_rate_per_s": {"100 °C": {"r²SCAN": 4.1, "PBEsol": 4.9, "RPBE": 4.6, "spread": 0.8}, "400 °C": {"r²SCAN": 8.3, "PBEsol": 8.7, "RPBE": 8.6, "spread": 0.4}}, "in_r²SCAN": {"start's_distance_from_the_void_Å": 1.3, "at_the_start": {"neighbours": {"Al": {"count": 1, "shortest_Å": 2.51, "mean_Å": 2.51}, "N": {"count": 3, "shortest_Å": 2.07, "mean_Å": 2.19}, "Ta": {"count": 6, "shortest_Å": 2.58, "mean_Å": 2.88}}, "charge_e": -0.33, "volume_Å³": 18.0, "moment_μB": 0.0, "atoms_near": "N -0.11 -0.87 1.87; N 0.10 1.64 -1.37; N -1.21 -0.91 -1.83; Al -0.58 -2.30 0.82; Ta 2.48 -0.61 -0.41; Ta 1.85 1.88 -0.21; Ta 0.54 -0.04 -2.68; Ta 1.29 0.56 2.41; N 0.57 2.39 1.50; Ta -1.87 1.47 -1.94; N -2.42 -2.32 0.65; N -3.31 0.40 -0.84; Ta -1.54 -0.06 3.13; N 0.10 -3.47 -0.41; N -2.16 2.80 -0.31"}, "host_atoms_displaced_over_1_Å_at_the_start": {}, "rise_in_the_cell's_pressure_on_insertion_GPa": 0.98, "estimated_change_at_a_relaxed_volume_eV": {"solution_energy": -0.02, "barrier": 0.01}, "at_the_top": {"neighbours": {"N": {"count": 4, "shortest_Å": 2.0, "mean_Å": 2.19}, "Ta": {"count": 7, "shortest_Å": 2.61, "mean_Å": 2.86}}, "charge_e": 0.11, "volume_Å³": 15.9, "moment_μB": 0.2, "cell's_moment_μB": 0.3}, "moving_most_across_the_top": "the guest", "at_the_end": {"neighbours": {"Al": {"count": 1, "shortest_Å": 2.99, "mean_Å": 2.99}, "N": {"count": 4, "shortest_Å": 2.03, "mean_Å": 2.14}, "Ta": {"count": 7, "shortest_Å": 2.57, "mean_Å": 2.9}}, "charge_e": 0.21, "volume_Å³": 15.6, "moment_μB": 0.0}, "jump_Å": 2.3, "neighbours_left_behind": 5, "other_atoms_that_moved_over_1_Å": [], "band": [[0.0, 0.0], [0.3, 0.12], [0.6, 0.03], [0.8, 0.23], [1.4, 0.25], [1.8, 0.06], [2.1, 0.61], [2.3, 0.52]], "other_bands'_tops_eV": ["0.61", "1.00", "1.01 (unfinished)", "2.14 (unfinished)"], "moved_with_spin": false, "rise_in_the_cell's_pressure_from_start_to_top_GPa": -0.37}}, {"cell": 3, "took_the_site_of_a_host_atom": "Al", "solution_energy_eV": {"r²SCAN": 0.0, "PBEsol": -0.18, "RPBE": 0.06}, "barrier_eV": {"r²SCAN": 1.78, "PBEsol": 1.88, "RPBE": 1.79}, "top_over_the_element_eV": {"r²SCAN": 1.78, "PBEsol": 1.7, "RPBE": 1.85}, "end_over_start_eV": {"r²SCAN": -0.19, "PBEsol": 0.15, "RPBE": -0.11}, "log10_of_the_hop's_rate_per_s": {"100 °C": {"r²SCAN": -11.1, "PBEsol": -12.5, "RPBE": -11.3, "spread": 1.4}, "400 °C": {"r²SCAN": -0.2, "PBEsol": -0.9, "RPBE": -0.3, "spread": 0.7}}, "in_r²SCAN": {"start's_distance_from_the_void_Å": 2.8, "at_the_start": {"neighbours": {"Al": {"count": 2, "shortest_Å": 2.45, "mean_Å": 2.48}, "N": {"count": 2, "shortest_Å": 2.17, "mean_Å": 2.26}, "Ta": {"count": 7, "shortest_Å": 2.65, "mean_Å": 3.01}}, "charge_e": -1.55, "volume_Å³": 23.0, "moment_μB": 0.0, "atoms_near": "N -1.03 1.59 -1.06; N 0.96 -0.25 2.12; Al 0.35 -1.35 -2.01; Al 2.03 -1.47 0.03; Ta -2.43 0.95 0.48; Ta -0.78 -1.47 2.11; Ta 1.73 0.88 -2.04; Ta -1.81 -2.30 -0.45; N -2.57 -0.99 1.13; Ta -1.79 0.28 -2.44; N -1.51 2.08 1.94; Al -0.16 3.17 -0.84; N -1.47 -1.70 -2.39; Ta 0.11 1.47 3.02; Ta 2.97 0.49 1.87; N 1.67 2.87 -1.37"}, "host_atoms_displaced_over_1_Å_at_the_start": {"Al": 3}, "rise_in_the_cell's_pressure_on_insertion_GPa": 0.62, "estimated_change_at_a_relaxed_volume_eV": {"solution_energy": -0.01, "barrier": 0.0}, "at_the_top": {"neighbours": {"Al": {"count": 2, "shortest_Å": 2.3, "mean_Å": 2.33}, "N": {"count": 1, "shortest_Å": 2.09, "mean_Å": 2.09}, "Ta": {"count": 6, "shortest_Å": 2.63, "mean_Å": 2.99}}, "charge_e": null, "moment_μB": 0.0, "atoms_near": "N -0.40 0.49 2.00; Al 1.33 -1.85 -0.31; Al -1.06 -0.52 -2.04; Ta 1.63 1.22 1.67; Ta 0.35 1.60 -2.28; Ta -2.09 -0.73 1.73; Ta 2.81 0.52 -0.90; Ta 0.67 -1.13 2.89; Al -0.27 -3.23 1.13; Al -0.35 -3.11 -1.62; N 2.59 2.38 0.17; Ta 1.42 -1.36 -2.94"}, "moving_most_across_the_top": "the guest", "at_the_end": {"neighbours": {"Al": {"count": 4, "shortest_Å": 2.36, "mean_Å": 2.6}, "N": {"count": 1, "shortest_Å": 2.29, "mean_Å": 2.29}, "Ta": {"count": 7, "shortest_Å": 2.89, "mean_Å": 3.04}}, "charge_e": null, "moment_μB": 0.0}, "jump_Å": 2.33, "neighbours_left_behind": 5, "other_atoms_that_moved_over_1_Å": ["Al 2.6", "Al 1.7"], "band": [[0.0, 0.0], [0.2, 0.01], [0.6, 0.09], [0.8, 0.29], [0.9, 1.18], [1.2, 1.78], [1.6, 1.81], [2.0, 1.25], [2.2, 0.18], [2.3, -0.35]], "other_bands'_tops_eV": ["1.84", "1.84", "1.84", "1.87"], "moved_with_spin": false, "rise_in_the_cell's_pressure_from_start_to_top_GPa": -0.25}}], "run_times": ["a search for paths on the learned potential PET-MAD-S 1.6 (113 atoms): 4,362 s on 16 vCPUs (AMD EPYC).", "r²SCAN relaxations and elastic bands in our DFT code, for a guest in a void, 13 runs (113 atoms): 42 to 139 s each on one H200.", "searches for saddles and their ends with a learned potential, and not DFT, 7 runs (113 atoms): 69 to 141 s each on one shared H100.", "searches for lower electronic states, and single points in r²SCAN, PBEsol and RPBE, in our DFT code, 8 runs (112 to 113 atoms): 40 to 126 s each on one H200.", "a search for paths on the learned potential PET-MAD-S 1.6, 2 runs (113 atoms): 1,309 to 2,594 s each on 4 vCPUs (AMD EPYC).", "r²SCAN relaxations and elastic bands in our DFT code, for a guest in a void, 3 runs (113 atoms): 38 to 124 s each on one H100.", "searches for lower electronic states, and single points in r²SCAN, PBEsol and RPBE, in our DFT code (113 atoms): 111 s on one H100.", "r²SCAN relaxation of an element's crystal in our DFT code (2 atoms): 12 s on 8 vCPUs (AMD EPYC).", "PBEsol relaxation of an element's crystal in our DFT code (2 atoms): 9 s on 8 vCPUs (AMD EPYC).", "RPBE relaxation of an element's crystal in our DFT code (2 atoms): 8 s on 8 vCPUs (AMD EPYC)."]}